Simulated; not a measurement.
{"formula": "CaRuZn", "space_group": "Imma", "property": "surface energy and work function", "of": {"face": "(1 0 1)", "terminations": ["RuZn2, with Ca at 1.64 Å beneath it as cut", "Ca, with Ru at 0.50 Å beneath it as cut"]}, "method": {"name": "r²SCAN on a slab", "program": "dft", "known_error": "In our r²SCAN tests, work functions were 0.2 eV too low on average and up to 0.7 (37 faces of 16 crystals), and five elements' mean surface energies within 21% of measurement; compounds' are untested."}, "notes": ["The surface stress is rough: in our test on one face of a metal, it went from 0.8 to 1.9 N/m with the mesh and the thickness.", "The cut breaks 23.8 Ca–Zn (3.05 to 3.24 Å), 11.9 Ca–Ru (3.10 to 3.18 Å), 7.9 Ru–Zn (2.68 Å), 4.0 Ca–Ca (3.29 Å) and 4.0 Ru–Ru (2.58 Å) bonds per nm², for the two new faces together.", "The slab's two sides differ, so its energy and stress are their means, and any pair of numbers is in the order of the terminations.", "The slab is bare and stoichiometric. A learned potential (PET-OMat) chose its cut and starting positions, from which r²SCAN relaxed it, with its middle held. A reconstruction may have been missed, and no other thickness was tried."], "caution": "Some of these results are doubtful; see the notes after them.", "values": {"mean_surface_energy_J_per_m2": 1.31, "work_function_eV": [4.31, 3.03], "mean_tensile_surface_stress_averaged_over_directions_N_per_m": 0.8, "outer_atoms_move_out_from_slab_middle_A": [{"Ru": -0.27, "Zn": 0.04}, {"Ca": 0.35}]}, "structure": {"cell": {"a": 5.154, "b": 5.453, "c": 7.675}, "sites": [["Ca", "4e", 0, 0.25, 0.617], ["Ru", "4c", 0.25, 0.25, 0.25], ["Zn", "4a", 0, 0, 0]], "relaxed_in": "r²SCAN", "starting_structure": "a calculated one from the Alexandria database", "slab": {"atoms": 24, "thickness_A": 17.1, "surface_cell": {"a": 5.37, "b": 5.37, "gamma": 118.9}}}, "ground_state": {"method": "r²SCAN", "program": "dft", "energy_above_hull_meV_per_atom": 0, "magnetic_order": "none"}, "notes_on_the_results": {"notes": ["Another cut of this face, which the learned potential puts about as low or lower, wasn't calculated to the end or failed a check."]}, "run_times": {"this_property": ["The learned potential PET-OMat, first guess at the structure, which DFT may not use (6 atoms): 7 s on 4 vCPUs (AMD EPYC).", "The learned potential PET-OMat, screening and relaxations of candidate slabs, 3 runs (at most 112 atoms): from 32 s (1 face) to 3.7 min (12 faces) on 16 vCPUs (Intel Xeon), summing to 4.8 min.", "r²SCAN relaxation in a fixed cell, 6 runs (cell with vacuum): from 25 s (18 atoms, 49 k-points, 5 steps) to 81 s (48 atoms, 28 k-points, 7 steps) on 16 vCPUs, summing to 4.9 min.", "r²SCAN single point, 11 runs: from 15 s (6 atoms, 1,936 k-points) to 79 s (48 atoms, 60 k-points, cell with vacuum) on 16 vCPUs, summing to 8.1 min.", "r²SCAN single point (6 atoms, 1,815 k-points): 50 s on 4 vCPUs (AMD EPYC).", "Together these used 4.8 vCPU-hours.", "These runs were for 6 cuts of its faces together."]}}